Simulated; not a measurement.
{"formula": "Bi2GeO5", "space_group": "Cmc2_1", "property": "Seebeck coefficient against doping and temperature", "of": {"carriers": "holes"}, "method": {"name": "Boltzmann equation at a constant relaxation time, on r²SCAN's bands with spin–orbit coupling", "program": "The DFT code and BoltzTraP2 26.3.1", "known_error": "In our only tests with gaps over 1 eV in r²SCAN, on three oxides and TiCoSb, whose gaps reach 2.2 eV, it fell short of all 14 measured coefficients, typically by a third."}, "notes": ["BoltzTraP2 interpolated the bands from 172 k-points that symmetry leaves distinct, and misses further points near the edges by about 1 meV.", "Each mass is that of one parabolic band with as many holes and the same conductivity or Seebeck coefficient.", "The values without an axis are for grains of all orientations side by side.", "While one sign of carrier conducts, the coefficient depends on how the relaxation time changes with energy, and not on its length. The second set of values has scattering in proportion to the density of states, which in doped crystals missed measurements by more, nearly always falling short, and sometimes had the wrong sign.", "Doping only moves the Fermi level in the static crystal's bands, which is crude at 10²¹ per cm³. Phonon drag and polarons are left out, and whether the crystal can be so doped or so heated isn't calculated.", "The remaining notes are on the crystal's structure and ground state.", "With spin–orbit coupling a gap in r²SCAN is usually too narrow, so it needn't be nearer the real one than the gap without."], "caution": "Some of these results are doubtful; see the notes after them.", "values": {"net_doping_per_cm3": [1e+18, 1e+19, 1e+20, 1e+21], "seebeck_coefficient_microvolt_per_K": {"300 K": [617, 420, 229, 91], "600 K": [735, 537, 342, 167], "900 K": [795, 597, 400, 210]}, "seebeck_coefficient_with_scattering_by_density_of_states_microvolt_per_K": {"300 K": [550, 352, 162, 6], "600 K": [651, 453, 257, 79], "900 K": [718, 519, 322, 136]}, "seebeck_coefficient_by_axis_microvolt_per_K": {"a": {"300 K": [614, 416, 225, 79], "600 K": [718, 519, 323, 143], "900 K": [770, 571, 374, 182]}, "b": {"300 K": [628, 430, 238, 112], "600 K": [787, 589, 395, 229], "900 K": [858, 659, 462, 272]}, "c": {"300 K": [632, 434, 248, 133], "600 K": [771, 573, 377, 199], "900 K": [823, 625, 427, 234]}}, "conductivity_over_relaxation_time_1e18_per_ohm_m_s": {"300 K": [0.014, 0.14, 1.3, 8.7], "600 K": [0.0084, 0.083, 0.81, 6.6], "900 K": [0.0058, 0.058, 0.57, 5.1]}, "conductivity_over_relaxation_time_by_axis_1e18_per_ohm_m_s": {"a": {"300 K": [0.032, 0.31, 3.0, 19], "600 K": [0.018, 0.18, 1.7, 13], "900 K": [0.011, 0.11, 1.1, 9.2]}, "b": {"300 K": [0.0045, 0.045, 0.44, 3.0], "600 K": [0.0034, 0.034, 0.34, 3.1], "900 K": [0.0031, 0.031, 0.31, 3.1]}, "c": {"300 K": [0.0052, 0.051, 0.49, 4.1], "600 K": [0.004, 0.04, 0.39, 3.6], "900 K": [0.0032, 0.032, 0.32, 3.0]}}, "fermi_level_below_the_valence_band_top_eV": {"300 K": [-0.12, -0.06, 0.0, 0.1], "600 K": [-0.32, -0.2, -0.08, 0.06], "900 K": [-0.55, -0.37, -0.19, 0.0]}, "conductivity_mass_in_electron_masses": {"300 K": [2.0, 2.1, 2.2, 3.2], "600 K": [3.4, 3.4, 3.5, 4.3], "900 K": [4.8, 4.8, 4.9, 5.5]}, "seebeck_mass_in_electron_masses": {"300 K": [2.6, 2.6, 2.7, 3.2], "600 K": [3.3, 3.3, 3.3, 3.6], "900 K": [3.5, 3.5, 3.5, 3.5]}, "highest_power_factor_over_relaxation_time_1e10_W_per_m_K2_s": {"300 K": 8.0, "600 K": 18, "900 K": 22}, "doping_at_that_power_factor_per_cm3": {"300 K": 3e+20, "600 K": 1e+21, "900 K": 1e+21}, "seebeck_coefficient_at_that_power_factor_microvolt_per_K": {"300 K": 145, "600 K": 167, "900 K": 210}, "gap_of_these_bands_eV": 2.74}, "structure": {"cell": {"a": 15.722, "b": 5.52, "c": 5.402}, "sites": [["Bi", "8b", 0.1684, 0.2194, 0], ["Ge", "4a", 0, 0.3138, 0.4577], ["O", "4a", 0, 0.4164, 0.7717], ["O", "8b", 0.0959, 0.1682, 0.4064], ["O", "8b", 0.2481, 0.0147, 0.7235]], "relaxed_in": "r²SCAN", "starting_structure": "a calculated one from the Materials Project"}, "ground_state": {"method": "r²SCAN", "program": "dft", "energy_above_hull_meV_per_atom": 8, "magnetic_order": "none"}, "notes_on_the_results": {"notes": ["The bands have a gap of 2.74 eV, against a gap of 3.01 eV without spin–orbit coupling.", "Within 0.3 eV of their top, the valence bands have maxima at Γ (one valley), at the zone-boundary point k = (0.5, 0.5, 0) (one valley, with one spin, 0.18 eV lower), at the zone-boundary point k = (0.5, 0.5, 0) (one valley, with one spin, 0.20 eV lower) and at the zone-boundary point k = (0, 0, 0.5) (one valley, 0.24 eV lower). Here k is in the reciprocal axes of the conventional cell. Valleys with a barrier of under 15 meV between them count as one. Where the coupling parts the spins, a valley that is named for a point may lie beside it.", "The highest power factor is sought among the dopings of 10¹⁷ to 10²¹ per cm³ that give the coefficient the carriers' own sign, and leave the Fermi level within 0.5 eV of the gap. At 600 and 900 K it is still rising at one of those limits.", "The remaining notes are on the crystal's structure and ground state.", "Learned potentials relaxed some other structures of this formula and put them higher, and DFT didn't calculate them, so one may still be lower.", "Without spin–orbit coupling, a wide gap in r²SCAN of an oxide of Bi is typically within about 10% of the measured edge of absorption."]}, "run_times": {"this_property": ["r²SCAN+SOC single point with band energies, 3 runs (16 atoms, 36 k-points): from 51 s (bands at 42 k-points) to 3.4 min (bands at 93 k-points) on 16 vCPUs (AMD EPYC), summing to 7.0 min.", "BoltzTraP2, band interpolation and Boltzmann transport (16 atoms, 22 bands, 172 irreducible k-points): 8 s on 4 vCPUs (AMD EPYC).", "BoltzTraP2, band interpolation and search for valleys (16 atoms, 22 bands, 172 irreducible k-points): 4 s on 4 vCPUs (AMD EPYC).", "Together these used 1.9 vCPU-hours."]}}